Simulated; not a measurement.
{"formula": "C13H10O5", "space_group": "P-1", "property": "spin–orbit splittings at the band edges", "method": {"name": "r²SCAN with spin–orbit coupling", "program": "dft", "known_error": "In our tests on 11 semiconductors with no atom heavier than tellurium, r²SCAN's split-off energies were typically 5% under the measured ones (in Carrier and Wei, arXiv:cond-mat/0403409), while its gaps are usually too narrow, and its spin splittings have had only one test against measurement (Sakano et al., arXiv:1205.3005)."}, "notes": ["The bands, and so the gap, were made self-consistent with spin–orbit coupling, with no atom moved.", "The crystal has an inversion, which with time reversal keeps every level twofold, so no band's spins are split.", "Coordinates of k are in the reciprocal axes of the conventional cell.", "The remaining notes are on the crystal's structure and ground state.", "In a crystal of molecules, the gap in r²SCAN+rVV10 was typically 35 to 45% narrower than by G₀W₀ in our tests."], "structure": {"cell": {"a": 6.889, "b": 8.534, "c": 9.505, "alpha": 83.28, "beta": 88.21, "gamma": 74.8}, "sites": [["C", "2i", 0.0143, 0.3482, 0.2837], ["C", "2i", 0.0382, 0.2538, 0.4155], ["C", "2i", 0.0904, 0.702, 0.4722], ["C", "2i", 0.1431, 0.5117, 0.7409], ["C", "2i", 0.1811, 0.281, 0.1891], ["C", "2i", 0.2154, 0.1145, 0.4137], ["C", "2i", 0.2425, 0.5583, 0.4947], ["C", "2i", 0.2341, 0.7015, 0.0533], ["C", "2i", 0.2693, 0.4653, 0.6277], ["C", "2i", 0.2906, 0.918, 0.1627], ["C", "2i", 0.3401, 0.1482, 0.2808], ["C", "2i", 0.3673, 0.0442, 0.8226], ["C", "2i", 0.4368, 0.0017, 0.2071], ["H", "2i", 0.0677, 0.7765, 0.3706], ["H", "2i", 0.1634, 0.4404, 0.844], ["H", "2i", 0.1456, 0.6571, 0.1385], ["H", "2i", 0.1335, 0.7888, 0.9777], ["H", "2i", 0.2644, 0.9781, 0.7914], ["H", "2i", 0.3267, 0.6002, 0.0025], ["H", "2i", 0.341, 0.5143, 0.4086], ["H", "2i", 0.3078, 0.148, 0.8813], ["H", "2i", 0.3892, 0.3534, 0.6417], ["H", "2i", 0.4319, 0.8409, 0.6079], ["O", "2i", 0.1093, 0.9749, 0.1745], ["O", "2i", 0.2012, 0.3248, 0.0651], ["O", "2i", 0.2616, -0.0023, 0.5037], ["O", "2i", 0.3732, 0.778, 0.1102], ["O", "2i", 0.4765, 0.233, 0.3221]], "relaxed_in": "r²SCAN+rVV10", "starting_structure": "a measured one from the Crystallography Open Database"}, "values": {"r²SCAN_gap_without_the_coupling_eV": 2.66, "r²SCAN_gap_with_the_coupling_eV": 2.66, "valence_top_at": "Γ", "conduction_bottom_at": "near k = (0.27, 0.08, 0.4)", "valence_spin_splitting_meV": 0, "valence_spin_splitting_coefficient_α_eV_Å": 0, "conduction_spin_splitting_meV": 0, "conduction_spin_splitting_coefficient_α_eV_Å": 0}, "ground_state": {"method": "r²SCAN+rVV10", "program": "dft", "energy_above_hull_meV_per_atom": 281, "magnetic_order": "none"}, "notes_on_the_results": {"notes": ["Without the coupling, neither edge is a threefold level that lies clear of the other bands, so no split-off energy is given.", "The remaining notes are on the crystal's structure and ground state.", "Its volume ends 7% smaller than in the measured structure from which it began. The calculation leaves out thermal and zero-point expansion."]}, "run_times": {"this_property": ["r²SCAN single point, 2 runs (56 atoms): 10 s (24 k-points) and 20 s (72 k-points) on 16 vCPUs (Intel Xeon).", "r²SCAN single point with band energies, 3 runs (56 atoms, 24 k-points): from 20 s (bands at 53 k-points) to 22 s (bands at 15 k-points) on 16 vCPUs (Intel Xeon), summing to 64 s.", "r²SCAN+SOC single point with band energies (56 atoms, 24 k-points, with a search for the band edges over many further k-points): 51 s on 16 vCPUs (Intel Xeon).", "Together these used 39 vCPU-minutes."]}}